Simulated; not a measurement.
{"material": "amorphous Hf₀.₈Mg₀.₂O₁.₈ on Si", "family": "amorphous insulators on silicon, germanium and other cubic channels", "design": {"channel": "Si", "host": "Hf", "guest": "Mg", "share": 0.2, "nitrogen": 0}, "what": "one periodic stack of partly crystallised Hf₀.₈Mg₀.₂O₁.₈ and Si(001), with two interfaces", "formula": "Hf32Mg8O88Si88", "method": "A stack is periodic, with two abrupt interfaces on Si(001), and has no native oxide, interlayer, hydrogen or fixed charge. The insulator has just enough extra anions to take the electrons of the faces' cut bonds. The insulator was melted and quenched between the faces by the learned potential PET-MAD, with every mass set to 25 u, under restraints that keep the channel whole, its back bonds free of anions, the anions apart and the film unpolarised. Then r²SCAN relaxed it for up to about eight steps at one k-point, with the channel's inner planes held, and lined up the two sides by the potentials at their atoms. The insulator's edges are medians over 6 cells of the glass alone, which PET-MAD quenched and r²SCAN relaxed. They are from PBE0 with 1/ε∞ of exact exchange, in one snapshot of PET-MAD's zero-point and 300 K vibrations. The channel's edges are HSE06's at r²SCAN's lattice, with the valence edge raised as spin–orbit coupling raises r²SCAN's. The code is our DFT code, but for the channel's lattice and spin–orbit shift and the glass's ε∞, which are VASP's.", "check_against_measurements": {"summary": "This method failed its check, against internal photoemission from one group on 12 channels and photoemission from seven groups on silicon. Between channels, a change in the insulator's conduction edge over the channel's valence edge was 0.68 eV off (root mean square), where 0.5 was allowed and predicting no change gives 0.70. A change of insulator was 0.69 eV off for electrons, against 0.64, and 0.87 for holes, against 0.92. Without silica, both were about twice as far off as predicting no change. Against internal photoemission, the conduction edges of insulators other than silica lay 0.5 eV too low on silicon, on average, and 0.5 eV too high on germanium. Barriers for holes were 0.7 eV too high on average, and Al₂O₃'s and HfO₂'s on silicon 0.9 to 2.3 eV too high. Nine of the alloy channels weren't compared, SiGe among them. The channel's gap, which the barrier for electrons subtracts, is unchecked, as are the density, the permittivity and the bonds.", "properties": {}}, "caveats": ["The potential feels no long-range field, and it sets where the ions near the interface end up, and so the interface's dipole. Melting eight pairs again in r²SCAN moved their mean barriers by up to 0.7 eV, and the standard errors leave that out.", "A stack has a gap if r²SCAN gives it over 0.3 eV at its one k-point. The others are averaged in, and the mean is unsound if they are the majority.", "By our own rule, a cell is partly crystallised if its cations' strongest Bragg peak is over half a perfect crystal's. Glassy ones have 0.15 to 0.4 of it, and some lie between.", "The hybrid's gaps of these glasses can miss those of real films by about 2 eV either way. Silica's is 9.9 eV against a measured 8.9 (Afanas'ev and Stesmans, 2000)."], "against_photoemission": "This very pair wasn't compared. In the check's HfO₂ on Si, the insulator's conduction edge over the channel's valence edge is 0.65 eV below the median of 3 series of measurements (whose values span 0.1 eV), and the barrier for holes is 1.12 eV above the median of 6 series of measurements (whose values span 0.6 eV). In the check's Hf₀.₉Si₀.₁O₂ on Si, the insulator's conduction edge over the channel's valence edge is 0.25 eV below one group's measured value, and the barrier for holes is 0.63 eV above one group's measured value. This design may miss by another amount.", "this_stack": {"electron_barrier_ev": 1.726, "hole_barrier_ev": 3.345, "r2scan_gap_at_one_k_point_ev": 0.817}, "mean_of_all_stacks": {"electron_barrier_ev": 1.671, "hole_barrier_ev": 3.401, "percent_with_a_gap": 90.0}, "partly_crystallised": true, "strongest_bragg_peak_of_the_cations": 0.531, "mean_atom_of_the_channel_faces": {"bonds_to_insulator_anions": 2.0, "bonds_to_insulator_cations": 0.0, "bonds_along_the_face": 0.0, "share_with_under_four_bonds": 0.0}, "largest_force_left_ev_angstrom": 0.113, "quench_ps": 13.8, "structure_from_learned_potential": {"lattice_angstrom": [[10.88, 0.0, 0.0], [0.0, 10.88, 0.0], [0.0, 0.0, 29.452]], "sites_fractional": [["Si", 0.0241, 0.0179, 0.461], ["Si", 0.2252, 0.2301, 0.4645], ["Si", 0.9793, 0.4769, 0.4626], ["Si", 0.2851, 0.7754, 0.4657], ["Si", 0.4878, 0.9829, 0.4706], ["Si", 0.7627, 0.2849, 0.4614], ["Si", 0.5134, 0.524, 0.4619], ["Si", 0.728, 0.7251, 0.4699], ["Si", 0.1249, 0.374, 0.4165], ["Si", 0.3798, 0.1264, 0.4214], ["Si", 0.1358, 0.8769, 0.4174], ["Si", 0.3787, 0.6335, 0.4155], ["Si", 0.6232, 0.3858, 0.4139], ["Si", 0.873, 0.1283, 0.4189], ["Si", 0.6287, 0.876, 0.4219], ["Si", 0.8757, 0.629, 0.4199], ["Si", 0.9984, 0.2501, 0.37], ["Si", 0.2569, 0.0032, 0.3707], ["Si", 0.0034, 0.752, 0.3722], ["Si", 0.2509, 0.5026, 0.3711], ["Si", 0.5004, 0.2501, 0.3714], ["Si", 0.7499, 0.0009, 0.3724], ["Si", 0.5056, 0.7556, 0.3703], ["Si", 0.7541, 0.5063, 0.3694], ["Si", 0.125, 0.125, 0.3232], ["Si", 0.375, 0.375, 0.3232], ["Si", 0.125, 0.625, 0.3232], ["Si", 0.375, 0.875, 0.3232], ["Si", 0.625, 0.125, 0.3232], ["Si", 0.875, 0.375, 0.3232], ["Si", 0.625, 0.625, 0.3232], ["Si", 0.875, 0.875, 0.3232], ["Si", 0.0, 0.0, 0.2771], ["Si", 0.25, 0.25, 0.2771], ["Si", 0.0, 0.5, 0.2771], ["Si", 0.25, 0.75, 0.2771], ["Si", 0.5, 0.0, 0.2771], ["Si", 0.75, 0.25, 0.2771], ["Si", 0.5, 0.5, 0.2771], ["Si", 0.75, 0.75, 0.2771], ["Si", 0.125, 0.375, 0.2309], ["Si", 0.375, 0.125, 0.2309], ["Si", 0.125, 0.875, 0.2309], ["Si", 0.375, 0.625, 0.2309], ["Si", 0.625, 0.375, 0.2309], ["Si", 0.875, 0.125, 0.2309], ["Si", 0.625, 0.875, 0.2309], ["Si", 0.875, 0.625, 0.2309], ["Si", 0.0, 0.25, 0.1847], ["Si", 0.25, 0.0, 0.1847], ["Si", 0.0, 0.75, 0.1847], ["Si", 0.25, 0.5, 0.1847], ["Si", 0.5, 0.25, 0.1847], ["Si", 0.75, 0.0, 0.1847], ["Si", 0.5, 0.75, 0.1847], ["Si", 0.75, 0.5, 0.1847], ["Si", 0.125, 0.125, 0.1385], ["Si", 0.375, 0.375, 0.1385], ["Si", 0.125, 0.625, 0.1385], ["Si", 0.375, 0.875, 0.1385], ["Si", 0.625, 0.125, 0.1385], ["Si", 0.875, 0.375, 0.1385], ["Si", 0.625, 0.625, 0.1385], ["Si", 0.875, 0.875, 0.1385], ["Si", 0.9948, 0.0001, 0.0924], ["Si", 0.257, 0.246, 0.0936], ["Si", 0.9976, 0.4986, 0.0927], ["Si", 0.2498, 0.752, 0.0929], ["Si", 0.4998, 0.9959, 0.0924], ["Si", 0.7498, 0.2529, 0.0907], ["Si", 0.5009, 0.4946, 0.0912], ["Si", 0.7556, 0.7472, 0.0933], ["Si", 0.1301, 0.3722, 0.0513], ["Si", 0.3713, 0.115, 0.0452], ["Si", 0.116, 0.8696, 0.0472], ["Si", 0.3751, 0.6256, 0.0483], ["Si", 0.6219, 0.3695, 0.0409], ["Si", 0.8748, 0.1266, 0.0448], ["Si", 0.6283, 0.8678, 0.0489], ["Si", 0.8733, 0.6221, 0.0446], ["Si", 0.0259, 0.2377, 0.0039], ["Si", 0.2159, 0.0126, 0.0019], ["Si", 0.0236, 0.7201, 0.9992], ["Si", 0.2335, 0.5136, 0.0055], ["Si", 0.5158, 0.2115, 0.998], ["Si", 0.7338, 0.0063, 0.003], ["Si", 0.5145, 0.7338, 0.0029], ["Si", 0.7211, 0.5293, 0.9987], ["Hf", 0.7177, 0.4512, 0.6445], ["O", 0.6057, 0.6204, 0.6427], ["Hf", 0.9319, 0.0768, 0.8248], ["O", 0.0704, 0.0988, 0.7785], ["O", 0.8807, 0.3617, 0.6696], ["O", 0.5584, 0.387, 0.6761], ["Hf", 0.5095, 0.141, 0.7422], ["Hf", 0.3731, 0.6073, 0.8434], ["O", 0.5714, 0.0237, 0.7888], ["O", 0.4578, 0.2497, 0.9495], ["O", 0.0087, 0.0027, 0.8803], ["O", 0.7627, 0.761, 0.5231], ["O", 0.3868, 0.8405, 0.627], ["O", 0.3475, 0.8232, 0.7116], ["O", 0.3839, 0.2857, 0.7375], ["Hf", 0.1005, 0.3626, 0.849], ["O", 0.7715, 0.9781, 0.8614], ["O", 0.2492, 0.7005, 0.5112], ["Mg", 0.859, 0.9066, 0.5446], ["O", 0.9858, 0.33, 0.9645], ["O", 0.9981, 0.4892, 0.8869], ["Hf", 0.0988, 0.6399, 0.9029], ["O", 0.1305, 0.8403, 0.7578], ["O", 0.7848, 0.2133, 0.9379], ["O", 0.0058, 0.7376, 0.8582], ["O", 0.6116, 0.6287, 0.9805], ["O", 0.6103, 0.1841, 0.8601], ["Hf", 0.1606, 0.5859, 0.5504], ["Mg", 0.7293, 0.9505, 0.7543], ["Hf", 0.461, 0.4558, 0.7297], ["O", 0.081, 0.6993, 0.5915], ["Hf", 0.5728, 0.3596, 0.8338], ["O", 0.7831, 0.9549, 0.9545], ["O", 0.5377, 0.6356, 0.7278], ["Mg", 0.1491, 0.0823, 0.9097], ["Hf", 0.7343, 0.9512, 0.64], ["O", 0.543, 0.0219, 0.5219], ["O", 0.1232, 0.1239, 0.4761], ["Hf", 0.6518, 0.1471, 0.5612], ["O", 0.4609, 0.4665, 0.5074], ["O", 0.4066, 0.2695, 0.8481], ["O", 0.9754, 0.9477, 0.504], ["O", 0.7512, 0.4807, 0.7198], ["Hf", 0.0247, 0.2397, 0.6612], ["Mg", 0.2358, 0.4424, 0.6552], ["O", 0.4146, 0.0792, 0.6877], ["O", 0.575, 0.0566, 0.6167], ["O", 0.6813, 0.2823, 0.6116], ["O", 0.8748, 0.6578, 0.7525], ["O", 0.8461, 0.611, 0.6394], ["O", 0.7765, 0.5044, 0.9478], ["O", 0.1135, 0.3631, 0.6983], ["O", 0.7972, 0.1287, 0.7796], ["O", 0.7429, 0.742, 0.887], ["Hf", 0.9862, 0.7484, 0.6444], ["O", 0.6878, 0.2638, 0.5099], ["O", 0.2614, 0.7256, 0.8903], ["O", 0.3097, 0.6931, 0.7895], ["O", 0.6991, 0.5046, 0.5762], ["Mg", 0.5798, 0.3965, 0.5459], ["O", 0.2341, 0.4987, 0.8706], ["O", 0.3067, 0.0395, 0.8819], ["Hf", 0.3492, 0.3509, 0.9089], ["O", 0.5127, 0.7048, 0.877], ["Mg", 0.3323, 0.8813, 0.7776], ["Mg", 0.89, 0.865, 0.903], ["O", 0.8521, 0.8273, 0.6039], ["O", 0.2276, 0.4536, 0.5892], ["O", 0.486, 0.4749, 0.8874], ["Hf", 0.4462, 0.0832, 0.8422], ["O", 0.0764, 0.6237, 0.685], ["O", 0.4264, 0.8813, 0.835], ["O", 0.6492, 0.1571, 0.6978], ["O", 0.0984, 0.2264, 0.6022], ["O", 0.7155, 0.4026, 0.8765], ["O", 0.448, 0.8085, 0.9636], ["O", 0.3381, 0.0778, 0.7803], ["O", 0.6617, 0.5563, 0.8229], ["O", 0.3204, 0.5418, 0.7006], ["O", 0.1515, 0.1068, 0.6933], ["O", 0.2654, 0.2794, 0.5136], ["O", 0.6117, 0.304, 0.7686], ["Hf", 0.5139, 0.7645, 0.6711], ["O", 0.1209, 0.1267, 0.9836], ["Hf", 0.0163, 0.9803, 0.7203], ["O", 0.6833, 0.7976, 0.788], ["O", 0.9484, 0.2525, 0.8582], ["Hf", 0.3682, 0.8731, 0.9069], ["Hf", 0.787, 0.2612, 0.7349], ["O", 0.9908, 0.7549, 0.9464], ["Hf", 0.272, 0.2509, 0.58], ["O", 0.8775, 0.891, 0.6864], ["Hf", 0.2166, 0.2036, 0.751], ["Hf", 0.6221, 0.8475, 0.8481], ["Hf", 0.5078, 0.2232, 0.6431], ["Hf", 0.2194, 0.6799, 0.7286], ["O", 0.632, 0.8864, 0.6961], ["O", 0.1142, 0.8825, 0.6678], ["O", 0.4791, 0.2515, 0.5735], ["O", 0.9126, 0.9164, 0.7793], ["Hf", 0.6897, 0.0847, 0.9092], ["O", 0.0885, 0.5913, 0.7705], ["O", 0.6214, 0.6222, 0.4784], ["O", 0.9088, 0.1307, 0.698], ["O", 0.6186, 0.8304, 0.6084], ["O", 0.6154, 0.0979, 0.9849], ["O", 0.1859, 0.264, 0.8959], ["Mg", 0.457, 0.9475, 0.5784], ["Hf", 0.7253, 0.682, 0.5903], ["Hf", 0.6572, 0.5807, 0.8938], ["O", 0.3833, 0.88, 0.4867], ["O", 0.1795, 0.3348, 0.7922], ["Hf", 0.9569, 0.4958, 0.7226], ["O", 0.2958, 0.4491, 0.9627], ["O", 0.5395, 0.9729, 0.8975], ["Hf", 0.694, 0.625, 0.7629], ["O", 0.2407, 0.9467, 0.9537], ["O", 0.1303, 0.6132, 0.982], ["O", 0.8735, 0.3773, 0.4771], ["O", 0.0338, 0.523, 0.5109], ["O", 0.9228, 0.3614, 0.7649], ["Hf", 0.9967, 0.7478, 0.7915], ["O", 0.7924, 0.0458, 0.5809], ["Hf", 0.8667, 0.3541, 0.912], ["O", 0.3376, 0.2956, 0.6437], ["O", 0.4453, 0.4801, 0.7982], ["O", 0.3095, 0.0637, 0.5989], ["Hf", 0.2841, 0.9704, 0.6573]]}, "structure_after_r2scan": {"lattice_angstrom": [[10.88, 0.0, 0.0], [0.0, 10.88, 0.0], [0.0, 0.0, 29.452]], "sites_fractional": [["Si", 0.0221, 0.0175, 0.4576], ["Si", 0.224, 0.2287, 0.4622], ["Si", 0.9773, 0.478, 0.4596], ["Si", 0.283, 0.774, 0.4618], ["Si", 0.4861, 0.9826, 0.4678], ["Si", 0.7619, 0.2846, 0.4586], ["Si", 0.5118, 0.5225, 0.4583], ["Si", 0.7252, 0.7252, 0.4659], ["Si", 0.1251, 0.3748, 0.4157], ["Si", 0.3793, 0.1272, 0.4203], ["Si", 0.1337, 0.8761, 0.4155], ["Si", 0.3767, 0.6325, 0.4132], ["Si", 0.6222, 0.3841, 0.412], ["Si", 0.8709, 0.1286, 0.4175], ["Si", 0.628, 0.8776, 0.4201], ["Si", 0.8748, 0.6302, 0.4181], ["Si", 0.9983, 0.2504, 0.3694], ["Si", 0.2568, 0.0028, 0.3699], ["Si", 0.003, 0.7517, 0.3707], ["Si", 0.2499, 0.5017, 0.3698], ["Si", 0.4997, 0.2491, 0.3701], ["Si", 0.7498, 0.0011, 0.371], ["Si", 0.5052, 0.7553, 0.3692], ["Si", 0.7537, 0.5058, 0.3685], ["Si", 0.125, 0.125, 0.3232], ["Si", 0.375, 0.375, 0.3232], ["Si", 0.125, 0.625, 0.3232], ["Si", 0.375, 0.875, 0.3232], ["Si", 0.625, 0.125, 0.3232], ["Si", 0.875, 0.375, 0.3232], ["Si", 0.625, 0.625, 0.3232], ["Si", 0.875, 0.875, 0.3232], ["Si", 0.0, 0.0, 0.2771], ["Si", 0.25, 0.25, 0.2771], ["Si", 0.0, 0.5, 0.2771], ["Si", 0.25, 0.75, 0.2771], ["Si", 0.5, 0.0, 0.2771], ["Si", 0.75, 0.25, 0.2771], ["Si", 0.5, 0.5, 0.2771], ["Si", 0.75, 0.75, 0.2771], ["Si", 0.125, 0.375, 0.2309], ["Si", 0.375, 0.125, 0.2309], ["Si", 0.125, 0.875, 0.2309], ["Si", 0.375, 0.625, 0.2309], ["Si", 0.625, 0.375, 0.2309], ["Si", 0.875, 0.125, 0.2309], ["Si", 0.625, 0.875, 0.2309], ["Si", 0.875, 0.625, 0.2309], ["Si", 0.0, 0.25, 0.1847], ["Si", 0.25, 0.0, 0.1847], ["Si", 0.0, 0.75, 0.1847], ["Si", 0.25, 0.5, 0.1847], ["Si", 0.5, 0.25, 0.1847], ["Si", 0.75, 0.0, 0.1847], ["Si", 0.5, 0.75, 0.1847], ["Si", 0.75, 0.5, 0.1847], ["Si", 0.125, 0.125, 0.1385], ["Si", 0.375, 0.375, 0.1385], ["Si", 0.125, 0.625, 0.1385], ["Si", 0.375, 0.875, 0.1385], ["Si", 0.625, 0.125, 0.1385], ["Si", 0.875, 0.375, 0.1385], ["Si", 0.625, 0.625, 0.1385], ["Si", 0.875, 0.875, 0.1385], ["Si", 0.9943, 0.0001, 0.0919], ["Si", 0.2551, 0.2477, 0.093], ["Si", 0.997, 0.499, 0.0921], ["Si", 0.2497, 0.7519, 0.0926], ["Si", 0.4989, 0.9966, 0.0917], ["Si", 0.7493, 0.253, 0.0901], ["Si", 0.4998, 0.4956, 0.0907], ["Si", 0.7538, 0.7489, 0.0927], ["Si", 0.1278, 0.3725, 0.0494], ["Si", 0.3697, 0.1164, 0.0441], ["Si", 0.1162, 0.8696, 0.0462], ["Si", 0.3735, 0.6258, 0.0469], ["Si", 0.6205, 0.3703, 0.0397], ["Si", 0.8733, 0.1261, 0.0436], ["Si", 0.6258, 0.8677, 0.047], ["Si", 0.8714, 0.6232, 0.0435], ["Si", 0.024, 0.2366, 0.002], ["Si", 0.215, 0.0127, 0.0006], ["Si", 0.0214, 0.7219, 0.9978], ["Si", 0.2317, 0.5145, 0.0037], ["Si", 0.514, 0.2124, 0.9965], ["Si", 0.7317, 0.007, 0.0012], ["Si", 0.5116, 0.7338, 0.0006], ["Si", 0.7189, 0.5306, 0.9971], ["Hf", 0.7139, 0.4537, 0.6419], ["O", 0.605, 0.6251, 0.6397], ["Hf", 0.9281, 0.0811, 0.8232], ["O", 0.0613, 0.1038, 0.7747], ["O", 0.8789, 0.3636, 0.667], ["O", 0.5523, 0.394, 0.673], ["Hf", 0.4992, 0.1485, 0.7403], ["Hf", 0.3666, 0.611, 0.839], ["O", 0.5632, 0.0306, 0.7861], ["O", 0.4578, 0.2497, 0.947], ["O", 0.0057, 0.0024, 0.8771], ["O", 0.7579, 0.7612, 0.5194], ["O", 0.3874, 0.8407, 0.6249], ["O", 0.3514, 0.8313, 0.71], ["O", 0.3745, 0.2926, 0.7332], ["Hf", 0.1006, 0.3629, 0.8495], ["O", 0.7659, 0.9816, 0.859], ["O", 0.2483, 0.6971, 0.5071], ["Mg", 0.8566, 0.906, 0.5412], ["O", 0.9848, 0.3231, 0.9605], ["O", 0.9967, 0.4902, 0.8854], ["Hf", 0.0964, 0.6409, 0.902], ["O", 0.1291, 0.848, 0.7592], ["O", 0.7754, 0.2183, 0.9342], ["O", 0.0022, 0.7353, 0.8567], ["O", 0.6089, 0.6285, 0.9772], ["O", 0.6037, 0.1873, 0.8581], ["Hf", 0.1577, 0.5873, 0.5475], ["Mg", 0.7194, 0.9583, 0.7553], ["Hf", 0.4514, 0.4632, 0.7263], ["O", 0.08, 0.7053, 0.5871], ["Hf", 0.5692, 0.3633, 0.8316], ["O", 0.7795, 0.9578, 0.9518], ["O", 0.5351, 0.6396, 0.7246], ["Mg", 0.1456, 0.0817, 0.9086], ["Hf", 0.7367, 0.9518, 0.6366], ["O", 0.5407, 0.0214, 0.5193], ["O", 0.1207, 0.1234, 0.4725], ["Hf", 0.6491, 0.148, 0.5589], ["O", 0.459, 0.4662, 0.504], ["O", 0.4011, 0.2732, 0.845], ["O", 0.9732, 0.9444, 0.5], ["O", 0.7475, 0.4893, 0.7162], ["Hf", 0.0162, 0.235, 0.659], ["Mg", 0.2243, 0.4439, 0.6533], ["O", 0.4122, 0.0833, 0.6845], ["O", 0.5757, 0.0591, 0.6148], ["O", 0.6774, 0.2862, 0.6083], ["O", 0.8689, 0.6633, 0.7513], ["O", 0.8445, 0.6093, 0.6348], ["O", 0.7742, 0.5045, 0.946], ["O", 0.1166, 0.345, 0.6976], ["O", 0.7915, 0.13, 0.7779], ["O", 0.7384, 0.7427, 0.8843], ["Hf", 0.9839, 0.742, 0.6408], ["O", 0.6867, 0.2616, 0.5069], ["O", 0.2554, 0.7287, 0.8857], ["O", 0.3034, 0.6925, 0.784], ["O", 0.6934, 0.5067, 0.5732], ["Mg", 0.5747, 0.3965, 0.5439], ["O", 0.232, 0.5003, 0.8676], ["O", 0.2976, 0.0366, 0.8775], ["Hf", 0.3495, 0.3534, 0.9073], ["O", 0.5075, 0.7054, 0.8734], ["Mg", 0.3239, 0.8825, 0.7764], ["Mg", 0.8851, 0.8669, 0.9019], ["O", 0.8515, 0.8248, 0.5997], ["O", 0.219, 0.4523, 0.5861], ["O", 0.4831, 0.4769, 0.8844], ["Hf", 0.4379, 0.0865, 0.8397], ["O", 0.0717, 0.6055, 0.6785], ["O", 0.4218, 0.882, 0.8318], ["O", 0.6408, 0.1652, 0.6958], ["O", 0.0925, 0.2235, 0.6005], ["O", 0.7145, 0.4074, 0.873], ["O", 0.446, 0.8048, 0.9599], ["O", 0.331, 0.085, 0.7769], ["O", 0.6555, 0.5588, 0.8203], ["O", 0.3139, 0.5509, 0.6961], ["O", 0.145, 0.0949, 0.6894], ["O", 0.2637, 0.2759, 0.5118], ["O", 0.6065, 0.308, 0.7664], ["Hf", 0.5156, 0.7687, 0.6694], ["O", 0.1186, 0.1251, 0.9815], ["Hf", 0.0145, 0.9757, 0.7191], ["O", 0.6746, 0.8023, 0.7861], ["O", 0.9463, 0.2539, 0.8558], ["Hf", 0.3631, 0.873, 0.9045], ["Hf", 0.7808, 0.2606, 0.7331], ["O", 0.9883, 0.7578, 0.9448], ["Hf", 0.2666, 0.2502, 0.5785], ["O", 0.8885, 0.888, 0.6796], ["Hf", 0.2046, 0.2133, 0.7471], ["Hf", 0.6168, 0.8488, 0.847], ["Hf", 0.5043, 0.2273, 0.6409], ["Hf", 0.2092, 0.6924, 0.7216], ["O", 0.638, 0.889, 0.6934], ["O", 0.1258, 0.853, 0.6721], ["O", 0.4755, 0.2494, 0.571], ["O", 0.9059, 0.917, 0.7762], ["Hf", 0.6818, 0.087, 0.9076], ["O", 0.0827, 0.6013, 0.7644], ["O", 0.6197, 0.6215, 0.4733], ["O", 0.8995, 0.126, 0.6952], ["O", 0.6184, 0.8343, 0.6056], ["O", 0.613, 0.0983, 0.9825], ["O", 0.1879, 0.2629, 0.8948], ["Mg", 0.4564, 0.9513, 0.5779], ["Hf", 0.722, 0.6836, 0.5869], ["Hf", 0.6519, 0.582, 0.8926], ["O", 0.3808, 0.8792, 0.4816], ["O", 0.1719, 0.3379, 0.7909], ["Hf", 0.947, 0.5016, 0.7211], ["O", 0.2935, 0.4548, 0.9595], ["O", 0.5322, 0.9751, 0.8944], ["Hf", 0.6883, 0.6297, 0.7613], ["O", 0.241, 0.9489, 0.9517], ["O", 0.1275, 0.6143, 0.9799], ["O", 0.8723, 0.3776, 0.4737], ["O", 0.0304, 0.5276, 0.5077], ["O", 0.9158, 0.3636, 0.7616], ["Hf", 0.9936, 0.7515, 0.7908], ["O", 0.7913, 0.0462, 0.5775], ["Hf", 0.863, 0.3569, 0.9102], ["O", 0.3341, 0.3008, 0.6404], ["O", 0.4411, 0.4834, 0.7948], ["O", 0.3058, 0.0623, 0.5981], ["Hf", 0.2844, 0.9683, 0.6572]]}, "definitions": "The barrier for holes is the channel's valence edge less the insulator's, and that for electrons is the insulator's conduction edge less the channel's. By our own rule, the glass's valence edge passes over one filled level for every 20 anions, which in oxides usually puts it 0.2 to 0.7 eV under the highest, and with nitrogen can put it further. Its conduction edge passes over up to as many empty levels that are spread over fewer than ten atoms.", "run_times": ["r²SCAN and HSE06 on the channel's crystal in our DFT code (8 atoms): 26 s on 16 vCPUs (Intel Xeon).", "melt, quench and vibrations of the glass with PET-MAD, 6 runs (98 atoms): 1,162 to 2,651 s each on 4 vCPUs (AMD EPYC, Intel Xeon).", "r²SCAN relaxation of the glass in our DFT code, 6 runs (98 atoms): 187 to 298 s each on 16 vCPUs (AMD EPYC).", "levels of the glass in our DFT code, once with HSE06 and twice with dielectric-dependent PBE0, 6 runs (98 atoms): 358 to 426 s each on 16 vCPUs (AMD EPYC).", "melt and quench of the insulator on the channel with PET-MAD, 10 runs (216 atoms): 717 to 1,215 s each on 16 vCPUs (AMD EPYC, Intel Xeon).", "r²SCAN relaxation of the stack in our DFT code, 10 runs (216 atoms): 126 to 201 s each on 16 vCPUs (AMD EPYC, Intel Xeon)."]}